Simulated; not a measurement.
{"material": "Ni(111) on WC-ended W₂C(110) (ζ-Fe₂N structure)", "family": "metal films on ceramics with which they would react", "design": {"metal": "Ni(111)", "substrate": "W2C(110):WC"}, "interface": "Ni(111) on WC-ended W₂C(110) (ζ-Fe₂N structure)", "metal_structure": "fcc", "model": "A clean film on a clean face, at 0 K. It is strained to a common cell with at least six of its atoms to a layer, and never to a smaller one or a multiple of that, even where the two lattices match, so it usually meets the face at many different sites. The work of adhesion is the work to part them, or twice the metal's surface energy if that is less. The contact angle follows from it by the Young–Dupré equation.", "method": "r²SCAN+rVV10 with PAW at 450 eV, in the DFT code. The learned potential PET-MAD searched for the face's reconstruction and the film's placing, and DFT relaxed the lowest that it found, with the ceramic's lower half held and the film's outer layers rigid. There is no dipole correction. Each material's crystal and surface energy, and an insulator's band edges, were calculated once beforehand, and aren't among this design's timed runs.", "check_against_measurements": {"summary": "This method failed its check. On 45 pairs that would react, changes in the work of adhesion were 1.3 J/m² from those of liquid drops, mostly read at second hand, where 0.45 was allowed and predicting none gives 0.94. Under half of the large changes had the right sign. The drops' works were divided by 0.78, for temperature. A real drop lies on the products of its reaction, while this film lies on the unreacted crystal. The angle was not scored, and the height and any barrier are unchecked.", "properties": {}}, "warnings": ["This face's ending names its highest atoms, or an ionic crystal's highest cation, which needn't make up its whole outer plane.", "The pair was screened for reactions by a potential with no spin, which can miss this metal's."], "caution": "Some of these results are doubtful; see the notes after them.", "work_of_adhesion_J_per_m2": 4.26, "work_to_part_J_per_m2": 4.26, "work_to_part_before_sides_relax_J_per_m2": 5.31, "work_to_part_by_PET_MAD_J_per_m2": 4.09, "given_back_as_sides_relax_J_per_m2": {"film": 0.67, "ceramic": 0.37}, "contact_angle_degrees": 44, "metal_surface_energy_J_per_m2": 2.47, "ceramic_surface_energy_mean_of_both_faces_J_per_m2": 3.34, "first_layer_above_highest_ceramic_atom_angstrom": 1.4, "first_layer_to_nearest_ceramic_atom": {"Ni–W": {"least_angstrom": 2.28, "mean_angstrom": 2.55, "film_atoms": 22, "film_atoms_near_the_least": 15, "near_means_within_angstrom": 0.35}, "Ni–C": {"least_angstrom": 1.84, "mean_angstrom": 2.34, "film_atoms": 22, "film_atoms_near_the_least": 12, "near_means_within_angstrom": 0.35}}, "in_the_top_angstrom_of_a_cell_of_the_bare_face": "2 C and 2 W", "area_angstrom2": 119.7, "film_principal_strains": [0.0499, -0.0042], "angle_as_laid_between_film_shortest_in_plane_bond_and_face_shortest_repeat_degrees": 16.5, "k_mesh": [3, 2, 1], "crystals": ["W₂C is indexed in Pbcn, with a = 4.710 Å, b = 6.064 Å, c = 5.195 Å, as DFT relaxed it. It started from the Materials Project's entry mp-2034, which PET-MAD relaxed first."], "structure_relaxed_by_PET_MAD": {"cell_angstrom": [[-7.679, 5.195, 0.0], [-7.679, -10.39, 0.0], [0.0, 0.0, 28.848]], "elements": ["W", "W", "W", "W", "W", "W", "C", "C", "C", "C", "C", "C", "C", "C", "C", "C", "C", "C", "W", "W", "W", "W", "W", "W", "W", "W", "W", "W", "W", "W", "W", "W", "W", "W", "W", "W", "W", "W", "W", "W", "W", "W", "C", "C", "C", "C", "C", "C", "C", "C", "C", "C", "C", "C", "W", "W", "W", "W", "W", "W", "W", "W", "W", "W", "W", "W", "W", "W", "W", "W", "W", "W", "W", "W", "W", "W", "W", "W", "C", "C", "C", "C", "C", "C", "C", "C", "C", "C", "C", "C", "W", "W", "W", "W", "W", "W", "W", "W", "W", "W", "W", "W", "W", "W", "W", "W", "W", "W", "Ni", "Ni", "Ni", "Ni", "Ni", "Ni", "Ni", "Ni", "Ni", "Ni", "Ni", "Ni", "Ni", "Ni", "Ni", "Ni", "Ni", "Ni", "Ni", "Ni", "Ni", "Ni", "Ni", "Ni", "Ni", "Ni", "Ni", "Ni", "Ni", "Ni", "Ni", "Ni", "Ni", "Ni", "Ni", "Ni", "Ni", "Ni", "Ni", "Ni", "Ni", "Ni", "Ni", "Ni", "Ni", "Ni", "Ni", "Ni", "Ni", "Ni", "Ni", "Ni", "Ni", "Ni", "Ni", "Ni", "Ni", "Ni", "Ni", "Ni", "Ni", "Ni", "Ni", "Ni", "Ni", "Ni", "Ni", "Ni", "Ni", "Ni", "Ni", "Ni", "Ni", "Ni", "Ni", "Ni", "Ni", "Ni", "Ni", "Ni", "Ni", "Ni", "Ni", "Ni", "Ni", "Ni", "Ni", "Ni"], "positions_angstrom": [[-12.321, -3.177, 5.8], [-4.642, 2.018, 5.8], [-4.642, -3.177, 5.8], [-8.481, -4.616, 5.801], [-8.481, -9.812, 5.801], [-8.481, 0.579, 5.801], [-14.22, -3.981, 5.5], [-6.541, 1.214, 5.5], [-6.541, -3.981, 5.5], [-10.38, -3.813, 5.501], [-2.702, 1.382, 5.501], [-10.38, 1.382, 5.501], [-11.707, -1.305, 6.342], [-11.707, -6.5, 6.342], [-4.028, -1.305, 6.342], [-7.867, -1.293, 6.342], [-7.867, -6.488, 6.342], [-7.867, 3.902, 6.342], [-5.946, -5.66, 6.638], [-13.625, -5.66, 6.638], [-5.946, -0.465, 6.638], [-9.785, -2.133, 6.638], [-9.785, -7.328, 6.638], [-2.106, -2.133, 6.638], [-10.972, -4.827, 7.41], [-3.294, 0.368, 7.41], [-10.972, 0.368, 7.41], [-7.132, -8.162, 7.411], [-7.132, 2.228, 7.411], [-7.132, -2.967, 7.411], [-12.086, -2.178, 8.35], [-12.086, -7.373, 8.35], [-4.407, -2.178, 8.35], [-8.247, -0.42, 8.35], [-8.247, -5.616, 8.35], [-0.568, -0.42, 8.35], [-13.316, -4.79, 9.237], [-5.637, 0.405, 9.237], [-5.637, -4.79, 9.237], [-9.476, -3.002, 9.237], [-9.476, -8.198, 9.237], [-9.476, 2.193, 9.237], [-11.383, -3.923, 9.292], [-3.704, 1.272, 9.292], [-3.704, -3.923, 9.292], [-7.544, -9.065, 9.292], [-7.544, 1.325, 9.292], [-7.544, -3.87, 9.292], [-8.715, -1.299, 10.202], [-8.715, -6.494, 10.202], [-1.036, -1.299, 10.202], [-4.876, -6.494, 10.202], [-12.554, -6.494, 10.202], [-4.876, -1.299, 10.202], [-10.644, -0.422, 10.249], [-10.644, -5.617, 10.249], [-2.965, -0.422, 10.249], [-6.804, -7.371, 10.249], [-6.804, 3.019, 10.249], [-6.804, -2.176, 10.249], [-7.986, -4.768, 11.173], [-7.984, -9.969, 11.189], [-7.962, 0.419, 11.152], [-11.818, -3.016, 11.16], [-4.126, 2.178, 11.188], [-4.135, -3.02, 11.182], [-9.209, -2.146, 12.082], [-9.214, -7.328, 12.107], [-9.22, 3.044, 12.069], [-5.378, -5.664, 12.099], [-13.046, -5.654, 12.086], [-5.353, -0.45, 12.078], [-10.394, -4.754, 12.99], [-2.684, 0.416, 13.005], [-10.376, 0.394, 12.942], [-6.552, -8.213, 12.953], [-6.511, 2.196, 12.973], [-6.532, -3.053, 12.988], [-8.472, -3.871, 13.02], [-8.457, -9.084, 13.043], [-8.44, 1.303, 12.955], [-12.308, -3.887, 12.985], [-4.601, 1.292, 13.03], [-4.614, -3.932, 13.021], [-11.805, -1.58, 15.922], [-12.085, -6.304, 15.79], [-4.23, -1.35, 15.928], [-8.094, -1.191, 15.708], [-8.1, -6.452, 15.88], [-8.15, 3.761, 15.806], [-7.611, -0.436, 13.826], [-7.744, -5.639, 13.892], [-7.62, 4.728, 13.925], [-11.482, -2.129, 13.863], [-11.504, -7.335, 13.945], [-3.79, -2.172, 13.906], [-12.885, -4.69, 14.813], [-5.106, 0.339, 14.82], [-5.039, -4.814, 14.878], [-8.942, -2.976, 14.864], [-8.94, -8.214, 14.885], [-8.971, 2.142, 14.757], [-6.176, -7.256, 15.419], [-6.157, 2.942, 15.562], [-6.193, -2.239, 15.476], [-10.057, -0.39, 15.518], [-10.031, -5.596, 15.485], [-2.294, -0.401, 15.532], [-13.763, 1.451, 17.355], [-19.005, -8.391, 16.394], [-14.538, -0.791, 17.406], [-12.044, -0.332, 17.348], [-9.621, 0.247, 17.678], [-17.63, -3.824, 17.302], [-15.13, -3.333, 17.25], [-12.68, -2.901, 17.344], [-10.36, -2.324, 17.222], [-15.61, 3.278, 17.407], [-20.86, -6.389, 17.497], [-18.509, -6.195, 17.627], [-15.832, -5.614, 17.399], [-13.406, -5.311, 17.313], [-18.717, 0.513, 17.442], [-16.31, 0.958, 17.231], [-16.646, -7.893, 17.298], [-14.333, -7.796, 17.761], [-19.302, -1.924, 17.379], [-16.848, -1.53, 17.471], [-22.741, -4.694, 16.38], [-20.146, -4.13, 17.242], [-15.141, 1.921, 19.349], [-12.679, 2.42, 19.332], [-15.859, -0.407, 19.401], [-13.411, 0.056, 19.379], [-11.028, 0.535, 19.439], [-18.938, -3.275, 19.341], [-16.505, -2.833, 19.387], [-14.09, -2.305, 19.344], [-11.657, -1.834, 19.351], [-9.228, -1.358, 19.398], [-22.179, -6.102, 19.394], [-19.71, -5.592, 19.474], [-17.249, -5.146, 19.392], [-14.766, -4.653, 19.335], [-12.38, -4.208, 19.396], [-17.584, 1.491, 19.333], [-17.917, -7.585, 19.395], [-15.563, -6.946, 19.465], [-13.035, -6.586, 19.401], [-18.273, -0.904, 19.392], [-16.054, -9.319, 19.381], [-21.319, -3.836, 19.462], [-16.492, 2.439, 21.347], [-14.048, 2.911, 21.347], [-17.19, 0.077, 21.347], [-14.746, 0.55, 21.347], [-12.303, 1.022, 21.347], [-20.331, -2.756, 21.347], [-17.888, -2.284, 21.347], [-15.444, -1.812, 21.347], [-13.001, -1.34, 21.347], [-10.558, -0.867, 21.347], [-8.115, -0.395, 21.347], [-21.029, -5.118, 21.347], [-18.586, -4.646, 21.347], [-16.142, -4.173, 21.347], [-13.699, -3.701, 21.347], [-11.256, -3.229, 21.347], [-19.284, -7.007, 21.347], [-16.84, -6.535, 21.347], [-14.397, -6.062, 21.347], [-11.954, -5.59, 21.347], [-17.539, -8.896, 21.347], [-15.095, -8.424, 21.347], [-13.699, 1.494, 23.348], [-18.935, -8.424, 23.348], [-14.397, -0.867, 23.348], [-11.954, -0.395, 23.348], [-9.511, 0.077, 23.348], [-17.539, -3.701, 23.348], [-15.095, -3.229, 23.348], [-12.652, -2.756, 23.348], [-10.209, -2.284, 23.348], [-15.444, 3.383, 23.348], [-20.68, -6.535, 23.348], [-18.237, -6.062, 23.348], [-15.793, -5.59, 23.348], [-13.35, -5.118, 23.348], [-18.586, 0.55, 23.348], [-16.142, 1.022, 23.348], [-16.492, -7.952, 23.348], [-14.048, -7.479, 23.348], [-19.284, -1.812, 23.348], [-16.841, -1.34, 23.348], [-22.425, -4.646, 23.348], [-19.982, -4.173, 23.348]]}, "structure_relaxed_by_DFT": {"cell_angstrom": [[-7.679, 5.195, 0.0], [-7.679, -10.39, 0.0], [0.0, 0.0, 28.848]], "elements": ["W", "W", "W", "W", "W", "W", "C", "C", "C", "C", "C", "C", "C", "C", "C", "C", "C", "C", "W", "W", "W", "W", "W", "W", "W", "W", "W", "W", "W", "W", "W", "W", "W", "W", "W", "W", "W", "W", "W", "W", "W", "W", "C", "C", "C", "C", "C", "C", "C", "C", "C", "C", "C", "C", "W", "W", "W", "W", "W", "W", "W", "W", "W", "W", "W", "W", "W", "W", "W", "W", "W", "W", "W", "W", "W", "W", "W", "W", "C", "C", "C", "C", "C", "C", "C", "C", "C", "C", "C", "C", "W", "W", "W", "W", "W", "W", "W", "W", "W", "W", "W", "W", "W", "W", "W", "W", "W", "W", "Ni", "Ni", "Ni", "Ni", "Ni", "Ni", "Ni", "Ni", "Ni", "Ni", "Ni", "Ni", "Ni", "Ni", "Ni", "Ni", "Ni", "Ni", "Ni", "Ni", "Ni", "Ni", "Ni", "Ni", "Ni", "Ni", "Ni", "Ni", "Ni", "Ni", "Ni", "Ni", "Ni", "Ni", "Ni", "Ni", "Ni", "Ni", "Ni", "Ni", "Ni", "Ni", "Ni", "Ni", "Ni", "Ni", "Ni", "Ni", "Ni", "Ni", "Ni", "Ni", "Ni", "Ni", "Ni", "Ni", "Ni", "Ni", "Ni", "Ni", "Ni", "Ni", "Ni", "Ni", "Ni", "Ni", "Ni", "Ni", "Ni", "Ni", "Ni", "Ni", "Ni", "Ni", "Ni", "Ni", "Ni", "Ni", "Ni", "Ni", "Ni", "Ni", "Ni", "Ni", "Ni", "Ni", "Ni", "Ni"], "positions_angstrom": [[-12.321, -3.177, 5.8], [-4.642, 2.018, 5.8], [-4.642, -3.177, 5.8], [-8.481, -4.616, 5.801], [-8.481, -9.812, 5.801], [-8.481, 0.579, 5.801], [-14.22, -3.981, 5.5], [-6.541, 1.214, 5.5], [-6.541, -3.981, 5.5], [-10.38, -3.813, 5.501], [-2.702, 1.382, 5.501], [-10.38, 1.382, 5.501], [-11.707, -1.305, 6.342], [-11.707, -6.5, 6.342], [-4.028, -1.305, 6.342], [-7.867, -1.293, 6.342], [-7.867, -6.488, 6.342], [-7.867, 3.902, 6.342], [-5.946, -5.66, 6.638], [-13.625, -5.66, 6.638], [-5.946, -0.465, 6.638], [-9.785, -2.133, 6.638], [-9.785, -7.328, 6.638], [-2.106, -2.133, 6.638], [-10.972, -4.827, 7.41], [-3.294, 0.368, 7.41], [-10.972, 0.368, 7.41], [-7.132, -8.162, 7.411], [-7.132, 2.228, 7.411], [-7.132, -2.967, 7.411], [-12.086, -2.178, 8.35], [-12.086, -7.373, 8.35], [-4.407, -2.178, 8.35], [-8.247, -0.42, 8.35], [-8.247, -5.616, 8.35], [-0.568, -0.42, 8.35], [-13.316, -4.79, 9.237], [-5.637, 0.405, 9.237], [-5.637, -4.79, 9.237], [-9.476, -3.002, 9.237], [-9.476, -8.198, 9.237], [-9.476, 2.193, 9.237], [-11.383, -3.923, 9.292], [-3.704, 1.272, 9.292], [-3.704, -3.923, 9.292], [-7.544, -9.065, 9.292], [-7.544, 1.325, 9.292], [-7.544, -3.87, 9.292], [-8.715, -1.299, 10.202], [-8.715, -6.494, 10.202], [-1.036, -1.299, 10.202], [-4.876, -6.494, 10.202], [-12.554, -6.494, 10.202], [-4.876, -1.299, 10.202], [-10.644, -0.422, 10.249], [-10.644, -5.617, 10.249], [-2.965, -0.422, 10.249], [-6.804, -7.371, 10.249], [-6.804, 3.019, 10.249], [-6.804, -2.176, 10.249], [-7.996, -4.761, 11.151], [-7.98, -9.965, 11.164], [-7.968, 0.423, 11.129], [-11.819, -3.02, 11.138], [-4.132, 2.17, 11.16], [-4.141, -3.025, 11.155], [-9.223, -2.118, 12.095], [-9.245, -7.3, 12.125], [-9.242, 3.072, 12.084], [-5.402, -5.696, 12.126], [-13.07, -5.672, 12.09], [-5.373, -0.472, 12.092], [-10.406, -4.752, 12.975], [-2.701, 0.422, 12.986], [-10.381, 0.404, 12.932], [-6.569, -8.222, 12.941], [-6.534, 2.202, 12.963], [-6.537, -3.038, 12.966], [-8.492, -3.866, 13.003], [-8.491, -9.077, 13.017], [-8.463, 1.309, 12.94], [-12.331, -3.889, 12.969], [-4.634, 1.288, 13.006], [-4.628, -3.935, 12.997], [-11.807, -1.528, 15.846], [-12.069, -6.307, 15.755], [-4.219, -1.36, 15.888], [-8.052, -1.162, 15.679], [-8.059, -6.432, 15.837], [-8.177, 3.778, 15.757], [-7.597, -0.453, 13.776], [-7.722, -5.657, 13.832], [-7.649, 4.708, 13.848], [-11.469, -2.13, 13.809], [-11.538, -7.307, 13.88], [-3.791, -2.137, 13.837], [-12.888, -4.704, 14.799], [-5.078, 0.364, 14.822], [-5.024, -4.789, 14.86], [-8.883, -2.979, 14.856], [-8.901, -8.21, 14.886], [-8.97, 2.131, 14.763], [-6.152, -7.228, 15.381], [-6.181, 2.969, 15.512], [-6.181, -2.204, 15.42], [-10.028, -0.439, 15.472], [-10.018, -5.65, 15.409], [-2.307, -0.417, 15.468], [-13.749, 1.46, 17.329], [-18.966, -8.372, 16.369], [-14.53, -0.784, 17.404], [-12.063, -0.347, 17.343], [-9.644, 0.308, 17.604], [-17.62, -3.818, 17.282], [-15.119, -3.318, 17.258], [-12.676, -2.926, 17.332], [-10.356, -2.338, 17.237], [-15.585, 3.303, 17.389], [-20.818, -6.45, 17.494], [-18.486, -6.183, 17.602], [-15.806, -5.601, 17.356], [-13.388, -5.286, 17.34], [-18.699, 0.492, 17.4], [-16.302, 0.974, 17.237], [-16.595, -7.871, 17.307], [-14.275, -7.773, 17.722], [-19.3, -1.947, 17.337], [-16.828, -1.5, 17.443], [-22.69, -4.678, 16.36], [-20.136, -4.166, 17.303], [-15.129, 1.912, 19.335], [-12.672, 2.409, 19.334], [-15.845, -0.421, 19.4], [-13.393, 0.057, 19.38], [-11.006, 0.523, 19.421], [-18.932, -3.284, 19.342], [-16.5, -2.838, 19.372], [-14.074, -2.303, 19.335], [-11.648, -1.852, 19.345], [-9.228, -1.338, 19.365], [-22.161, -6.104, 19.384], [-19.697, -5.591, 19.464], [-17.227, -5.157, 19.373], [-14.752, -4.658, 19.335], [-12.357, -4.223, 19.389], [-17.576, 1.483, 19.318], [-17.906, -7.575, 19.384], [-15.536, -6.953, 19.443], [-13.017, -6.6, 19.392], [-18.26, -0.912, 19.373], [-16.075, -9.333, 19.371], [-21.334, -3.83, 19.454], [-16.485, 2.429, 21.346], [-14.041, 2.901, 21.346], [-17.183, 0.067, 21.346], [-14.74, 0.54, 21.346], [-12.296, 1.012, 21.346], [-20.324, -2.766, 21.346], [-17.881, -2.294, 21.346], [-15.438, -1.822, 21.346], [-12.994, -1.349, 21.346], [-10.551, -0.877, 21.346], [-8.108, -0.405, 21.346], [-21.022, -5.128, 21.346], [-18.579, -4.655, 21.346], [-16.136, -4.183, 21.346], [-13.692, -3.711, 21.346], [-11.249, -3.239, 21.346], [-19.277, -7.017, 21.346], [-16.834, -6.545, 21.346], [-14.39, -6.072, 21.346], [-11.947, -5.6, 21.346], [-17.532, -8.906, 21.346], [-15.088, -8.434, 21.346], [-13.692, 1.484, 23.347], [-18.928, -8.434, 23.347], [-14.39, -0.877, 23.347], [-11.947, -0.405, 23.347], [-9.504, 0.067, 23.347], [-17.532, -3.711, 23.347], [-15.089, -3.239, 23.347], [-12.645, -2.766, 23.347], [-10.202, -2.294, 23.347], [-15.438, 3.373, 23.347], [-20.673, -6.545, 23.347], [-18.23, -6.072, 23.347], [-15.787, -5.6, 23.347], [-13.343, -5.128, 23.347], [-18.579, 0.54, 23.347], [-16.136, 1.012, 23.347], [-16.485, -7.962, 23.347], [-14.042, -7.489, 23.347], [-19.277, -1.822, 23.347], [-16.834, -1.35, 23.347], [-22.418, -4.656, 23.347], [-19.975, -4.183, 23.347]]}, "notes_on_the_results": {"warnings": ["The first layer has been pulled out of shape. For 2 of its 22 Ni, the nearest atom of the film's other layers is 3.24 to 3.29 Å away, against 2.45 Å as it was laid. Parting the film just behind that layer wasn't calculated.", "By PET-MAD's energies of known phases, these two would react, by 0.12 eV an atom. This is their contact before any new phase has grown."]}, "run_times": ["search of a film's placings with PET-MAD (196 atoms): 185 s on 16 vCPUs (Intel Xeon).", "r²SCAN+rVV10 relaxation of a slab (196 atoms): 1,157 s on 60 vCPUs (AMD EPYC).", "r²SCAN+rVV10 relaxation of a slab, 4 runs (88 to 108 atoms): 82 to 4,921 s each on 16 vCPUs (AMD EPYC)."]}